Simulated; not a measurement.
{"formula": "Ga2GeBr8", "space_group": "C2/m", "property": "effective masses", "method": {"name": "r²SCAN+rVV10 without spin–orbit coupling or phonons, as the bare bands' conductivity masses, averaged over each edge's carriers at 300 K", "program": "The DFT code and BoltzTraP2 26.3.1", "known_error": "In our tests against HSE06 with spin–orbit coupling, r²SCAN's mean masses were 8% off for the electrons of 12 semiconductors and 13% off for the holes of nine, which were mostly too light."}, "notes": ["A carrier's mass is the harmonic mean over directions.", "The distance to the next band is the least at one k-point, among the states within 0.1 eV of the edge.", "Coordinates of k are in the reciprocal axes of the conventional cell.", "The remaining notes are on the crystal's structure and ground state.", "The gap of a halide in r²SCAN+rVV10 is typically 25 to 35% too narrow, by our tests."], "structure": {"cell": {"a": 13.557, "b": 8.05, "c": 6.405, "beta": 93.86}, "sites": [["Ga", "4i", 0.1803, 0, 0.6264], ["Ge", "2a", 0, 0, 0], ["Br", "4i", 0.1777, 0, 0.2581], ["Br", "4i", 0.3423, 0, 0.7517], ["Br", "8j", 0.0905, 0.2304, 0.7455]], "relaxed_in": "r²SCAN+rVV10", "starting_structure": "a calculated one, made by putting other elements into a structure from the Materials Project or the Crystallography Open Database and relaxing it with the learned potential PET-OMat"}, "values": {"electron_mass_mₑ": 0.72, "electron_masses_by_direction_mₑ": {"at 15° from the normal to the bc plane": 0.45, "along b": 0.75, "at 15° from c": 1.7}, "electron_density_of_states_mass_mₑ": 1.3, "effective_density_of_conduction_states_at_300_K_per_cm3": 3.8e+19, "conduction_bottom_at": "near k = (0, 0, 0.27)", "distance_to_the_next_conduction_band_eV": 0.43, "hole_mass_mₑ": 2.6, "hole_masses_by_direction_mₑ": {"at 6° from the normal to the bc plane": 1.5, "along b": 3.7, "at 6° from c": 5.0}, "hole_density_of_states_mass_mₑ": 3.8, "effective_density_of_valence_states_at_300_K_per_cm3": 1.8e+20, "valence_top_at": "near k = (1, 0.25, −0.5)", "distance_to_the_next_valence_band_eV": 0.51}, "ground_state": {"method": "r²SCAN+rVV10", "program": "dft", "energy_above_hull_meV_per_atom": 12, "magnetic_order": "none"}, "notes_on_the_results": {"notes": ["The remaining notes are on the crystal's structure and ground state.", "The crystal lies 12 meV per atom above another structure of this formula, one from Alexandria in space group C2/c."]}, "run_times": {"this_property": ["r²SCAN+rVV10 single point with band energies, 5 runs (11 atoms, 30 k-points): from 8 s (bands at 48 k-points) to 46 s (bands at 320 k-points) on 16 vCPUs (Intel Xeon), summing to 1.7 min.", "r²SCAN+rVV10 single point with band energies, 2 runs (11 atoms, 30 k-points): 9 s (bands at 1 k-point) and 19 s (bands at 17 k-points) on 4 vCPUs (Intel Xeon).", "BoltzTraP2, band interpolation and Boltzmann transport (11 atoms, 3 bands, 554 irreducible k-points): 15 s on 4 vCPUs (AMD EPYC).", "Together these used 30 vCPU-minutes."]}}